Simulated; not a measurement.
{"guest": "Br", "face": "tetragonal MoSi₂(110)", "about": "Br in place of Mo, from the face inwards. That bears on whether it gathers at the face of a growing film of MoSi2, or is buried in it. The face was cut from the crystal with a = 3.22, c = 7.87 Å, with Mo and Si outermost.", "method": "Plane-wave PAW DFT in VASP 6.6.1, with its usual datasets at 450 eV. rev-vdW-DF2 made the structures, from the proposals of the learned potential PET-MAD. RPBE, BEEF-vdW and r²SCAN+rVV10 are single points on those, with all lengths scaled to each one's own lattice. The face is an ideal one, in a small cell with no other defect, and energies are electronic unless they say otherwise. The slab is Mo18Si36, 11.4 Å thick with its lowest 18 atoms held, in a cell of 0.54 nm² by 24.9 Å. Its k-mesh is 3×3 for structures and 5×5 for energies, which are extrapolated from a Gaussian smearing of 0.2 eV, and have a dipole correction. The slab's runs have no spin, and each state was tested for a magnet from one start in rev-vdW-DF2. Against rev-vdW-DF2's, lengths are +0.5% in RPBE, +0.0% in BEEF-vdW, -0.5% in r²SCAN+rVV10. The guest is counted from HBr less ½ H2, in the gas, and the atom that it replaces from solid Mo, which needn't be in equilibrium with this compound.", "search": "One Mo atom was replaced in each of 3 of its planes. At each site, PET-MAD relaxed 32 starts up to 1.5 Å off the site, and DFT the lowest one or two that stayed within 2.4 Å of it and left the other atoms on theirs. Any structure in which whole planes of the film had slid was set aside, even if lower, since these values are for the unfaulted film. The guest may be lower between the atoms, on top of the face, or where a neighbour has filled the site, none of which is sought here, and nor is any barrier.", "known_errors": ["Our check against measurements, mostly quoted ones, had only lone atoms in pure metals, with no halogen and only two on a lattice site. It added the interstitials' zero-point energies. For the deepest H's energy against the enthalpy of solution in the bulk, in 14 cases (H), rev-vdW-DF2 was off by a mean 0.11 eV (24% of their mean size), and by 21% in the changes between them, which met our mark. The first figure is 42% in RPBE, 52% in BEEF-vdW and 23% in r²SCAN+rVV10. For the face's state against the deepest, beside the enthalpy of segregation, in 15 cases (C, S, Si and H), rev-vdW-DF2 was off by a mean 0.29 eV (23% of their mean size), and by 56% in the changes between them, which missed our mark. The first figure is 25% in RPBE, 25% in BEEF-vdW and 30% in r²SCAN+rVV10. Those on a lattice site were off by 0.70 eV (50%) and 0.75 eV (79%), against measurements that we had marked beforehand as weak.", "In random samples, the differences between a case's states and tops moved by a mean 0.01 eV (1% of their mean size) and at most 0.10 eV, in 174 cases, with two more k-points each way in rev-vdW-DF2. Lone atoms' formation energies then moved by a mean 0.01 eV (1% of their mean size) and at most 0.14 eV, in 171 cases. The Bader charges' grid wasn't tested.", "Our DFT code, a second code with its own datasets, differed on the energies between states and tops by a mean 0.02 eV (1% of their mean size) and at most 0.14 eV, in 122 cases, and in r²SCAN+rVV10 by a mean 0.02 eV (1% of their mean size) and at most 0.15 eV, in 122 cases. It didn't repeat the formation energies.", "On lattice sites, a larger slab moved those differences in rev-vdW-DF2 by a mean 0.11 eV (13% of their mean size) and at most 0.53 eV, in 18 cases, and the formation energies by a mean 0.09 eV (5% of their mean size) and at most 0.59 eV, in 20 cases.", "Between the atoms, a larger slab moved those differences in rev-vdW-DF2 by a mean 0.08 eV (4% of their mean size) and at most 0.37 eV, in 9 cases, and the formation energies by a mean 0.05 eV (4% of their mean size) and at most 0.20 eV, in 9 cases.", "With three times the starts, on the same potential, 1 of 119 states and 1 of 15 tops were new or over 0.05 eV lower."], "sites": [{"site_under_the_outermost_atoms_Å": 0.1, "outcome": "No minimum was found with the guest on that site. DFT's starts ended 2 with the guest over 2.4 Å from the site."}, {"site_under_the_outermost_atoms_Å": 2.3, "the_guest_lies": "beside or over the vacancy, rather than in it", "formation_energy_eV": {"rev-vdW-DF2": 4.99, "RPBE": 5.91, "BEEF-vdW": 5.72, "r²SCAN+rVV10": 5.96, "range": "0.97 eV, 17% of their mean size", "signs": "agree"}, "energy_over_that_at_4.6_Å_eV": {"rev-vdW-DF2": -1.98, "RPBE": -1.92, "BEEF-vdW": -2.02, "r²SCAN+rVV10": -2.22, "range": "0.30 eV, 15% of their mean size", "signs": "agree"}, "in_rev-vdW-DF2": {"move_off_the_site_Å": 1.53, "height_over_the_clean_face's_outermost_atoms_Å": -0.77, "nearest_neighbours_Å": {"Mo": [2.51, 2.51], "Si": [2.69, 2.7, 3.05]}, "bader_charge_e": -0.5, "largest_move_of_a_film_atom_Å": 1.41, "it_and_its_neighbours_Å": "Br 0.00 0.00 -0.77; Mo -2.08 -1.23 -0.10; Mo 2.09 1.21 -0.10; Si -0.35 1.80 1.20; Si 0.37 -1.81 1.19; Si -1.33 2.29 -2.28"}}, {"site_under_the_outermost_atoms_Å": 4.6, "the_guest_lies": "beside or over the vacancy, rather than in it", "formation_energy_eV": {"rev-vdW-DF2": 6.97, "RPBE": 7.83, "BEEF-vdW": 7.74, "r²SCAN+rVV10": 8.18, "range": "1.21 eV, 16% of their mean size", "signs": "agree"}, "in_rev-vdW-DF2": {"move_off_the_site_Å": 0.91, "height_over_the_clean_face's_outermost_atoms_Å": -3.76, "nearest_neighbours_Å": {"Si": [2.53, 2.56, 2.64, 2.75, 2.75, 2.94, 2.94, 3.08], "Mo": [2.68, 2.68]}, "bader_charge_e": -0.59, "largest_move_of_a_film_atom_Å": 0.8, "it_and_its_neighbours_Å": "Br 0.00 0.00 -3.76; Si 0.63 -1.09 -1.56; Si 1.22 -2.12 -4.49; Si -0.91 1.58 -1.85; Mo 1.73 1.44 -2.30; Mo -2.11 -0.78 -2.30; Si 2.59 0.43 -4.59; Si -1.67 -2.03 -4.59; Si 1.10 2.61 -4.56; Si -2.81 0.35 -4.56; Si -1.49 2.58 -4.51"}}], "doubts": ["Some of these results are doubtful; see the notes after them."], "notes_on_the_results": {"doubts": ["The state at 2.3 Å has one of the film's atoms 1.4 Å off its site, so its energy includes that rearrangement.", "The state at 2.3 Å isn't the lowest that was found. A structure with one of the film's atoms moved by over 1.5 Å lies 1.21 eV lower, in rev-vdW-DF2 on the structures' mesh, and such structures weren't sought for themselves."]}, "run_times": ["rev-vdW-DF2 single points on a crystal at several volumes in VASP, 2 runs (1 to 3 atoms): 353 to 444 s each on 16 vCPUs (AMD EPYC).", "RPBE single points on a crystal at several volumes in VASP, 2 runs (1 to 3 atoms): 25 to 72 s each on 16 vCPUs (AMD EPYC).", "BEEF-vdW single points on a crystal at several volumes in VASP, 2 runs (1 to 3 atoms): 420 to 454 s each on 16 vCPUs (AMD EPYC).", "r²SCAN+rVV10 single points on a crystal at several volumes in VASP, 2 runs (1 to 3 atoms): 94 to 568 s each on 16 vCPUs (AMD EPYC).", "a search with the learned potential PET-MAD, 4 runs (54 atoms): 50 to 93 s each on 16 vCPUs (AMD EPYC).", "rev-vdW-DF2 relaxation of a slab in VASP, with the learned potential PET-MAD choosing the steps, 8 runs (54 atoms): 353 to 1,592 s each on 16 vCPUs (AMD EPYC, Intel Xeon).", "rev-vdW-DF2 single point on a slab in VASP, with Bader's charges by critic2, 4 runs (54 atoms): 416 to 640 s each on 16 vCPUs (AMD EPYC).", "RPBE, BEEF-vdW and r²SCAN+rVV10 single points on a slab in VASP, 3 runs (54 atoms): 2,128 to 2,801 s each on 16 vCPUs (AMD EPYC, Intel Xeon).", "rev-vdW-DF2 test for spin in VASP, 3 runs (54 atoms): 1,377 to 6,944 s each on 16 vCPUs (AMD EPYC).", "rev-vdW-DF2 relaxation of a molecule, and its single points in four functionals, in VASP, 2 runs (2 atoms): 132 to 145 s each on 16 vCPUs (AMD EPYC)."]}